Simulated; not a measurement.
{"formula": "TiVW4", "space_group": "C2/m", "property": "magnetic ground state among collinear orders", "method": {"name": "r²SCAN", "program": "dft", "known_error": "On metals of V to Ni other than oxides and halides in our tests, it told rightly whether a magnet has a net moment or is an antiferromagnet in 82 of 96, made strong magnets' net moments 14% too large on average, and gave moments to 13 of 22 that have no magnetic order. Its competing phases and elements may have used one too. Put on one zero, their energies agreed within 0.13 meV per atom in nine of ten, but about one magnetic run in fifty ended in another state."}, "notes": ["The moments are spins alone, and a site's is that within a sphere whose radius is about 0.4 of its atom's shortest bond.", "Moments that are too large can reverse the polarisation's sign, as they do in iron.", "In our tests r²SCAN made most magnetic metals' net moments too large, a few by over half. A weak moment can be several times too large, and even a large one may not be real."], "caution": "Some of these results are doubtful; see the notes after them.", "structure": {"cell": {"a": 9.427, "b": 4.419, "c": 5.466, "beta": 125.42}, "sites": [["Ti", "2a", 0, 0, 0], ["V", "2c", 0, 0, 0.5], ["W", "4i", 0.3294, 0, 0.6589], ["W", "4i", 0.3369, 0, 0.1661]], "relaxed_in": "r²SCAN", "starting_structure": "a calculated one from the Alexandria database"}, "values": {"magnetic_order": "ferromagnetic", "kind_of_order_is_decided_in_this_method": false, "net_moment_μB_per_formula_unit": 0.61, "magnetisation_T": 0.077, "site_moments_μB": {"Ti": 0.17, "V": 0.39}, "spin_polarisation_at_fermi_level_percent": -21, "list_of_orders": [{"order": "parallel spins", "energy_meV_per_magnetic_atom": 0}, {"order": "spins opposed in all of the V–V pairs at 4.42 Å, half at 5.21 Å and all at 5.47 Å (no moment on Ti)", "energy_meV_per_magnetic_atom": 2.4}, {"order": "spins opposed in all of the V–V pairs at 4.42 Å, half at 5.21 Å and none at 5.47 Å (no moment on Ti and 0.2 μB on V)", "energy_meV_per_magnetic_atom": 5.7}, {"order": "spins opposed in none of the V–V pairs at 4.42 Å, half at 5.21 Å and all at 5.47 Å (no moment on Ti)", "energy_meV_per_magnetic_atom": 5.7}]}, "ground_state": {"method": "r²SCAN", "program": "dft", "energy_above_hull_meV_per_atom": 13}, "notes_on_the_results": {"notes": ["By their coarse meshes of k-points, the list's energies can be several meV off.", "The polarisation is averaged over about 0.1 eV, and is negative since it favours the minority spin.", "The magnetic order is undecided, since the lowest states are too close to rank with confidence. One of them has opposed spins and no net moment, and the values are for another. DFT often gives a metal weak moments that the real one lacks, so this one's may not be real.", "This is the lowest state found from 11 collinear starts. The list's distances and energies, per V, are from rougher runs with fewer k-points, on the structure relaxed from parallel spins. With the two compared states relaxed and with the full k-points, the best other state lies 1.6 meV per V higher. The list leaves out further states, from +6.2 up.", "Its bands and formation energy have no values with spin–orbit coupling, since the further runs for that didn't find the crystal's magnetic state again.", "The sizes of their spin moments in μB with the coupling, and in brackets without it, are: V 0.31 (0.00), net 0.46 (0.00) per formula unit."]}}